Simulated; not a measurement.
{"formula": "La6RhSn2", "space_group": "P-62m", "property": "a calculation that gave no result", "of": {"calculation": "a Mössbauer calculation", "settings": {"element": "Sn"}}, "method": {"name": "a Mössbauer calculation, for the crystal as relaxed in r²SCAN", "program": "dft"}, "notes": ["The remaining notes are on the crystal's structure and ground state.", "r²SCAN can give a metal moments that are too large, or that the real one lacks, and can choose the wrong order."], "caution": "The crystal's structure or ground state is in some doubt; see the notes after the results.", "structure": {"cell": {"a": 8.691, "c": 4.377}, "sites": [["La", "3f", 0.4122, 0, 0], ["La", "3g", 0.7632, 0, 0.5], ["Rh", "1a", 0, 0, 0], ["Sn", "2d", "1/3", "2/3", 0.5]], "relaxed_in": "r²SCAN", "starting_structure": "a calculated one from the Alexandria database"}, "ground_state": {"method": "r²SCAN", "program": "dft", "energy_above_hull_meV_per_atom": 47, "magnetic_order": "antiferromagnetic"}, "notes_on_the_results": {"notes": ["The electrons settled in another state when they were calculated again.", "The remaining notes are on the crystal's structure and ground state.", "In its magnetic order, a distortion shifts atoms by up to 0.04 Å, which is averaged out in the structure that is given."]}, "run_times": {"this_calculation": ["r²SCAN single point with electric field gradients, with its SCF unconverged (18 atoms, 330 k-points, spin-polarised): 25 min on 16 vCPUs (AMD EPYC).", "r²SCAN single point with electric field gradients (18 atoms, 180 k-points, spin-polarised): 27 min on 32 vCPUs (Intel Xeon).", "r²SCAN single point with electric field gradients (18 atoms, 180 k-points, spin-polarised): 12 min on 16 vCPUs (AMD EPYC).", "Together these used 24 vCPU-hours."]}}